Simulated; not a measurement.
{"formula": "Ba3Co4Ge4", "space_group": "I-43m", "property": "optical response and colour of a metal", "method": {"name": "r²SCAN", "program": "dft", "known_error": "In our tests on 21 metals, its reflectance near 633 nm missed the measured one by 4 percentage points in the median, but by 19 to 28 in copper, TiN and AuAl₂, and in an earlier test by 38 in VN."}, "notes": ["The spectrum is that of independent particles, without local fields or spin–orbit coupling. The free electrons' damping isn't calculated, but taken as 0.1 eV. The transitions between bands are smeared by 0.1 eV, and their lifetimes, which would smooth peaks and dips, are left out.", "A reflectance is a flat surface's at normal incidence, and the colour is that of its mirror reflection in daylight. They and ε are means over polarisations. The film is free-standing and has that mean ε, and the sunlight is AM1.5G. The sphere is far smaller than the wavelength, and a value for a range is a mean over photon energy.", "These are the figures of the magnetic order that is given, and can change much with that order. The plasma energy and colour can be far off if the moments are false. Its magnetic order, with its orbitals, has less symmetry than the structure, and so adds to any difference between polarisations. Domains, or warmth, would average that part out.", "The lowest plasmon is taken as the first energy at which ε₁ rises through zero with an ε₂ under 2, or under 5 if that zero is sharp. The strongest peak of energy loss can lie far higher. Over 8 eV ε₁ often grazes zero, so the plasmon can be many eV wide, and another zero could have counted. Its energy hasn't been tested against measurement.", "The remaining notes are on the crystal's structure and ground state.", "r²SCAN puts the magnetic metals Cr, Fe and Co too low in energy beside many of their compounds, so one that has been made can seem unstable, most of all where that element is among its competing phases.", "r²SCAN can give a metal moments that are too large, or that the real one lacks, and can choose the wrong order."], "caution": "The crystal's structure or ground state is in some doubt; see the notes after the results.", "values": {"unscreened_plasma_energy_of_free_electrons_eV": 1.32, "polarisation_of_plasmon_and_onset": "in the direction in which the crystal conducts best", "lowest_plasmon_eV": 11.97, "interband_onset_eV": null, "reflectance_percent": {"450 nm": 45, "550 nm": 48, "633 nm": 51, "650 nm": 51}, "permittivity_at_633_nm": {"ε1": -0.08, "ε2": 17}, "interband_ε2": {"0.5 eV": 41, "0.75 eV": 41, "1 eV": 32, "1.25 eV": 30, "1.5 eV": 24, "2 eV": 16, "3 eV": 10, "5 eV": 7.5}, "plasmonic_quality_−ε1/ε2_at_633_nm": 0.0, "colour_CIELAB": {"L*": 75, "a*": 1, "b*": 3, "C*": 3}, "sunlight_absorbed_by_an_opaque_piece_percent": 48, "daylight_through_a_10_nm_film_percent": 30, "width_of_hyperbolic_range_eV": null, "absorption_of_a_small_sphere_in_water_um2_per_um3": {"400 to 700 nm": 19, "700 to 1350 nm": 5.4}, "mean_interband_ε2_from_800_to_2500_nm": 33}, "structure": {"cell": {"a": 7.764}, "sites": [["Ba", "6b", 0, 0.5, 0.5], ["Co", "8c", 0.1178, 0.1178, 0.1178], ["Ge", "8c", 0.3143, 0.3143, 0.3143]], "relaxed_in": "r²SCAN", "starting_structure": "a calculated one from the Alexandria database"}, "ground_state": {"method": "r²SCAN", "program": "dft", "energy_above_hull_meV_per_atom": 222, "magnetic_order": "ferrimagnetic", "kind_of_order_is_decided_in_this_method": false}, "notes_on_the_results": {"notes": ["The free electrons' plasma energy is 1.32 eV (1.4 at 35° from b, 1.4 at 45° from a and 1.2 at 55° from b). The plasmon is given for light polarised in the direction in which the crystal conducts best. That polarisation's ε₁ first rises through zero at 1.34 eV, but with an ε₂ of 25 that is too damped to count as a plasmon. The lowest zero that is sharp, or has little loss, is the plasmon at 11.97 eV.", "For light polarised in the direction in which the crystal conducts best, the ε₂ of the transitions between bands is already over 1 at 0.3 eV, the lowest energy that is looked at, so no onset is given. A clear window, in which it stays under 1 just above the plasmon, is looked for only where the plasmon lies under 5 eV.", "At 633 nm, by axis, ε is −2.2 + 17i at 55° from c, 0.95 + 17i at 43° from b and 0.95 + 17i at 35° from c. Depending on the polarisation, the reflectance runs from 50 to 54%, a contrast of 4 points.", "The absorption of a small sphere of it in water has no strong, clear peak between 0.5 and 5 eV, but rises to 62 μm² per μm³ by 5 eV. The sphere's plasmon needs ε₁ near −3.5 and a small ε₂.", "From 1.60 eV to 2.16 eV, ε₁ is negative for one polarisation and positive for another, and that is the widest of several such stretches. But to count as hyperbolic it has to be larger in size than ε₂ in both, and no such range is 0.05 eV wide. Within that stretch it comes nearest at 1.88 eV, where ε is −1.8 + 19i at 55° from b and 1.3 + 17i at 35° from b.", "The order of its spins splits polarisations that the structure makes alike, so its contrast between polarisations and any hyperbolic range may owe something to that order, and aren't given as values.", "The remaining notes are on the crystal's structure and ground state.", "The magnetic order is undecided, since the lowest states are too close to rank with confidence.", "In its magnetic order, a distortion shifts atoms by up to 0.10 Å, which is averaged out in the structure that is given."]}, "run_times": {"this_property": ["r²SCAN single point with independent-particle optics (11 atoms, 8×8×8 k-mesh, 180 bands, k·p interpolation between the k-points, spin-polarised): 3.3 min on 16 vCPUs (Intel Xeon)."]}}